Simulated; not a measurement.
{"formula": "LaAgTe2", "space_group": "P2_1/c", "property": "Bader charges", "method": {"name": "r²SCAN+rVV10, with Bader's analysis of the density", "program": "our DFT code", "known_error": "In our tests on over 100 crystals, our DFT code's and VASP's mean charges of an element differed by 0.01 e in the median, and by about 0.3 e at most, in perchlorates, where our DFT code's match a calculation with all the electrons."}, "notes": ["Sites are numbered by element in the order of the structure's list, and are given only where an element's atoms differ by 0.05 e or more.", "A Bader charge is not an oxidation state: in a salt it's usually smaller, and in an alloy it also counts how the atoms share the space.", "Our own script averages the atoms' charges, and gives any maximum of the density on a bond between two like atoms of a non-metal or metalloid to those atoms.", "The values leave out spin–orbit coupling.", "The remaining notes are on the crystal's structure and ground state.", "r²SCAN+rVV10 puts Cu's and Ag's filled d levels too high, so such a compound's gap is typically 0.6 to 1.1 eV too narrow, and can close.", "With spin–orbit coupling a gap in r²SCAN+rVV10 is usually too narrow, so it needn't be nearer the real one than the gap without."], "structure": {"cell": {"a": 7.352, "b": 8.204, "c": 7.942, "beta": 96.54}, "sites": [["Ag", "4e", 0.066, 0.1635, 0.0402], ["La", "4e", 0.3036, 0.5429, 0.2008], ["Te", "4e", 0.1125, 0.6023, 0.7891], ["Te", "4e", 0.4302, 0.225, 0.9986]], "relaxed_in": "r²SCAN+rVV10", "starting_structure": "a calculated one from the Alexandria database"}, "values": {"mean_charges_e": {"Ag": 0.06, "La": 1.73, "Te": -0.9}, "charges_of_unlike_sites_e": {"Te1": -0.79, "Te2": -1.0}, "mean_basin_volumes_Å3": {"Ag": 21.5, "La": 23.3, "Te": 37.1}}, "ground_state": {"method": "r²SCAN+rVV10", "program": "our DFT code", "energy_above_hull_meV_per_atom": 6, "magnetic_order": "none"}, "run_times": {"this_property": ["Our DFT code, r²SCAN+rVV10 single point with Bader charges (16 atoms, 90 k-points): 31 s on 16 vCPUs (AMD EPYC)."]}}